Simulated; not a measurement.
{"formula": "HfFe", "space_group": "Pm-3m", "property": "optical response and colour of a metal", "method": {"name": "r²SCAN", "program": "dft", "known_error": "In our tests on 21 metals, its reflectance near 633 nm missed the measured one by 4 percentage points in the median, but by 19 to 28 in copper, TiN and AuAl₂, and in an earlier test by 38 in VN."}, "notes": ["The spectrum is that of independent particles, without local fields or spin–orbit coupling. The free electrons' damping isn't calculated, but taken as 0.1 eV. The transitions between bands are smeared by 0.1 eV, and their lifetimes, which would smooth peaks and dips, are left out.", "A reflectance is a flat surface's at normal incidence, and the colour is that of its mirror reflection in daylight. They and ε are means over polarisations. The film is free-standing and has that mean ε, and the sunlight is AM1.5G. The sphere is far smaller than the wavelength, and a value for a range is a mean over photon energy. The dip is the lowest clear local minimum from 390 to 750 nm, and its place is only rough.", "These are the figures of the magnetic order that is given, and can change much with that order. The plasma energy and colour can be far off if the moments are false. Its magnetic order, with its orbitals, has less symmetry than the structure, and so adds to any difference between polarisations. Domains, or warmth, would average that part out.", "The lowest plasmon is taken as the first energy at which ε₁ rises through zero with an ε₂ under 2, or under 5 if that zero is sharp. The strongest peak of energy loss can lie far higher. Over 8 eV ε₁ often grazes zero, so the plasmon can be many eV wide, and another zero could have counted. Its energy hasn't been tested against measurement.", "The remaining notes are on the crystal's structure and ground state.", "r²SCAN puts the magnetic metals Cr, Fe and Co too low in energy beside many of their compounds, so one that has been made can seem unstable, most of all where that element is among its competing phases."], "caution": "The crystal's structure or ground state is in some doubt; see the notes after the results.", "structure": {"cell": {"a": 3.133}, "sites": [["Hf", "1a", 0, 0, 0], ["Fe", "1b", 0.5, 0.5, 0.5]], "relaxed_in": "r²SCAN", "starting_structure": "a calculated one, made by putting other elements into a structure from the Materials Project or the Crystallography Open Database and relaxing it with the learned potential PET-OMat"}, "values": {"unscreened_plasma_energy_of_free_electrons_eV": 3.59, "polarisation_of_plasmon_and_onset": "in the direction in which the crystal conducts best", "lowest_plasmon_eV": 18.93, "interband_onset_eV": null, "reflectance_percent": {"450 nm": 51, "550 nm": 46, "633 nm": 50, "650 nm": 50}, "permittivity_at_633_nm": {"ε1": 7.3, "ε2": 21}, "dip_in_reflectance": {"wavelength_nm": 540, "reflectance_percent": 46}, "interband_ε2": {"0.5 eV": 42, "0.75 eV": 32, "1 eV": 30, "1.25 eV": 25, "1.5 eV": 23, "2 eV": 20, "3 eV": 22, "5 eV": 12}, "colour_CIELAB": {"L*": 74, "a*": 4, "b*": -3, "C*": 5}, "sunlight_absorbed_by_an_opaque_piece_percent": 47, "daylight_through_a_10_nm_film_percent": 24, "width_of_hyperbolic_range_eV": null, "absorption_of_a_small_sphere_in_water_um2_per_um3": {"400 to 700 nm": 9.7, "700 to 1350 nm": 5.0}, "mean_interband_ε2_from_800_to_2500_nm": 29}, "ground_state": {"method": "r²SCAN", "program": "dft", "energy_above_hull_meV_per_atom": 61, "magnetic_order": "antiferromagnetic"}, "notes_on_the_results": {"notes": ["The free electrons' plasma energy is 3.59 eV (3.9 along a, 3.9 along b and 3.0 along c). The plasmon is given for light polarised in the direction in which the crystal conducts best. That polarisation's ε₁ first rises through zero at 0.86 eV, but with an ε₂ of 34 that is too damped to count as a plasmon. The lowest zero that is sharp, or has little loss, is the plasmon at 18.93 eV.", "Up to 8 eV, the mean ε₂ of the transitions between bands has a local peak of 22 at 2.9 eV. For light polarised in the direction in which the crystal conducts best, the ε₂ of the transitions between bands is already over 1 at 0.3 eV, the lowest energy that is looked at, so no onset is given. A clear window, in which it stays under 1 just above the plasmon, is looked for only where the plasmon lies under 5 eV.", "At 633 nm, depending on the polarisation, the reflectance runs from 48 to 54%, a contrast of 6 points.", "The absorption of a small sphere of it in water has no strong, clear peak between 0.5 and 5 eV, but rises to 45 μm² per μm³ by 5 eV. The sphere's plasmon needs ε₁ near −3.5 and a small ε₂.", "From 0.41 eV to 0.86 eV, ε₁ is negative for one polarisation and positive for another, and that is the widest of several such stretches. But to count as hyperbolic it has to be larger in size than ε₂ in both, and no such range is 0.05 eV wide. Within that stretch it comes nearest at 0.63 eV, where ε is −12 + 44i along a and 9.9 + 38i along c.", "The order of its spins splits polarisations that the structure makes alike, so its contrast between polarisations and any hyperbolic range may owe something to that order, and aren't given as values.", "The remaining notes are on the crystal's structure and ground state.", "Learned potentials relaxed some other structures of this formula and put them higher, and DFT didn't calculate them, so one may still be lower.", "DFT often gives a metal weak moments that the real one lacks, so this one's may not be real.", "In its magnetic order, a distortion strains the crystal by up to 0.6%, which is averaged out in the structure that is given."]}, "run_times": {"this_property": ["r²SCAN single point with independent-particle optics (4 atoms, 3,388 k-points, 847-point k-mesh for the optics, 83 bands, k·p interpolation between the k-points, spin-polarised): 2.7 min on 4 vCPUs (Intel Xeon)."]}}